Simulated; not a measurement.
{"material": "amorphous Hf₆₇Lu₁₈Ta₉La₆ oxide", "nominal_atomic_percent": {"Hf": 22.91, "La": 2.05, "Lu": 6.15, "O": 65.81, "Ta": 3.08}, "how_its_cells_were_made": "The learned potential PET-MAD-S 1.6 cooled 6 melts of about 100 atoms (starting temperature 4100 to 4500 K) at 91 to 290 K/ps, with its pressure corrected to DFT's, to 45% of their starting temperature, and then to 300 K in a few ps. VASP, in r²SCAN+rVV10 without spin, then relaxed each glass's atoms and volume at 0 K. Springs kept the hot anions from pairing. So fast a quench leaves more disorder than a real glass has, and the composition may really crystallise or unmix.", "cell": "Number 5 of 6. One cell's values scatter about the glass's.", "atoms_in_the_cell": {"Hf": 23, "La": 1, "Lu": 6, "O": 64, "Ta": 3}, "structure": {"method": "A learned potential's quench, last relaxed in r²SCAN+rVV10 by our DFT code.", "cubic_cell_side_angstrom": 10.724, "positions_angstrom": {"Hf": [[0.77, 7.99, 10.72], [9.58, 7.23, 5.24], [8.43, 5.53, 8.62], [6.39, 0.93, 1.58], [7.82, 0.91, 9.28], [0.23, 1.4, 0.43], [3.82, 4.15, 3.09], [9.17, 9.67, 1.61], [4.86, 7.06, 2.97], [8.97, 6.74, 2.11], [4.25, 4.82, 6.32], [6.71, 4.02, 0.95], [4.77, 1.59, 5.39], [8.28, 2.25, 6.32], [7.05, 9.94, 4.6], [10.51, 3.06, 8.59], [0.97, 4.5, 5.47], [7.56, 8.46, 7.61], [1.43, 7.48, 3.2], [4.02, 6.17, 10.09], [9.38, 2.46, 3.19], [3.32, 2.69, 0.33], [0.72, 4.68, 0.63]], "La": [[3.17, 10.55, 2.49]], "Lu": [[4.23, 8.98, 5.4], [6.32, 8.62, 0.09], [5.56, 3.39, 8.68], [6.83, 4.87, 4.66], [2.61, 1.49, 7.85], [10.71, 10.31, 8.32]], "O": [[1.17, 0.18, 6.6], [10.47, 3.23, 1.58], [1.05, 3.09, 7.0], [3.99, 2.04, 9.36], [8.97, 3.89, 7.48], [5.16, 10.14, 1.26], [1.77, 8.67, 1.53], [4.1, 0.12, 6.8], [0.39, 6.44, 1.57], [5.85, 8.92, 6.76], [3.05, 6.09, 2.85], [9.45, 1.36, 7.68], [2.8, 4.23, 4.8], [8.51, 8.99, 5.7], [10.68, 6.08, 6.69], [4.63, 7.96, 9.36], [7.46, 7.31, 9.25], [2.39, 5.73, 6.66], [6.91, 1.95, 7.88], [8.3, 5.09, 1.33], [10.66, 10.11, 10.72], [9.58, 7.95, 0.44], [4.6, 2.25, 1.93], [6.04, 10.18, 9.12], [6.29, 4.45, 6.69], [8.29, 6.72, 6.86], [2.13, 1.23, 1.0], [7.59, 8.13, 1.81], [9.31, 2.09, 10.09], [8.63, 9.86, 8.52], [0.66, 8.19, 8.57], [5.69, 5.06, 2.59], [7.5, 2.63, 2.28], [0.85, 1.29, 9.12], [5.18, 3.33, 4.49], [10.03, 8.28, 3.2], [5.02, 7.09, 0.96], [9.95, 0.78, 2.1], [7.68, 10.62, 2.91], [3.17, 8.28, 7.15], [0.32, 5.94, 4.15], [1.09, 10.38, 3.74], [2.39, 4.0, 1.64], [5.94, 8.35, 4.08], [6.82, 1.04, 5.5], [3.26, 8.38, 3.64], [7.12, 4.55, 9.69], [4.35, 5.28, 8.34], [4.71, 4.34, 0.1], [4.89, 6.09, 4.87], [5.01, 10.68, 4.18], [10.13, 4.98, 9.63], [2.82, 1.46, 4.63], [0.49, 2.91, 4.22], [6.53, 2.1, 10.62], [9.59, 1.17, 4.9], [4.08, 2.85, 6.9], [2.06, 6.35, 10.29], [8.47, 3.51, 4.72], [7.74, 10.51, 0.38], [0.93, 8.12, 5.42], [8.29, 6.34, 4.02], [2.87, 10.25, 9.1], [1.48, 3.38, 10.02]], "Ta": [[0.91, 1.0, 4.92], [1.48, 7.34, 7.04], [4.38, 9.57, 8.36]]}}, "density": {"method": "The volume that VASP's r²SCAN+rVV10 gave after the learned potential's quench.", "known_error": "It was 4% from the measured density (root mean square) in 45 oxide glasses and dense films.", "g_per_cm3": 9.24}, "thermal_conductivity": {"method": "Calculated by the harmonic theory of Allen and Feldman, in r²SCAN+rVV10 without spin, by our plane-wave PAW DFT code. That relaxed the cell's atoms again at its volume, to 0.003 eV/Å, and found its force constants by perturbation theory, at 500 eV and Γ. They were interpolated to 4×4×4 wavevectors, with the long-ranged forces of the Born charges. A mode's diffusivity sums its couplings to the others by the heat flux, and we gave that sum's delta function a Gaussian's standard deviation of 1.1 meV, which is four spacings of the lower half of the modes. The modes have Bose–Einstein statistics, and the structure is frozen at every temperature. Anharmonicity, the long free paths of sound waves, any electrons' heat and a film's interfaces are left out.", "known_error": "It usually reads low, and it failed its check on films. For about 55 bulk oxide glasses at room temperature, it gave a median 0.8 of the measured value, and 0.65 to 1.1 for eight in ten. About a quarter of those were measured as diffusivities, which we multiplied by our own heat capacities. For 19 oxide and nitride films the median was 0.8 too, but that range was 0.5 to 1.6, and it predicted the changes between one laboratory's films no better than assuming none. In–Zn and In–Ga–Zn oxides read 0.45 to 0.75, and no oxide of Hf or Zr could be checked. Other temperatures are nearly unchecked, and the cold values can be much lower still, as Si₃N₄'s was at 100 K.", "at_300_k_w_per_m_k": 0.826, "along_x_y_and_z_at_300_k_w_per_m_k": [0.824, 0.78, 0.874], "by_temperature_w_per_m_k": {"100 K": 0.426, "150 K": 0.577, "200 K": 0.689, "250 K": 0.769, "300 K": 0.826, "400 K": 0.897, "500 K": 0.936, "600 K": 0.959}}, "dielectric_response": {"method": "Perturbation theory in r²SCAN+rVV10 by our DFT code, on a shifted 2×2×2 mesh, with the ions' part from the harmonic modes at Γ. One soft mode can dominate that part in a cell.", "known_error": "These weren't themselves checked against measurements. In 356 oxide cells both constants were a median 2% above those of a method in VASP, whose static constant erred by about 25% against measured oxides. That one was 1.6 to 1.8 times too high for five of nine films with much La or Zr, and only 0.4 to 0.6 of the four highest measured constants, those of Nb₂O₅, SrTa₂O₆, LaLuO₃ and a bismuth borate.", "electronic_dielectric_constant": 4.31, "static_dielectric_constant": 18.5, "mean_born_charges_e": {"Hf": 4.99, "La": 4.33, "Lu": 3.8, "O": -2.47, "Ta": 5.44}}, "notes_on_the_results": {"remarks": ["1 of the 6 melts showed Bragg peaks at first, and ended amorphous only when cooled again, faster."]}, "run_times": ["r²SCAN+rVV10 relaxation, perturbation theory with a field and Allen–Feldman sums in our DFT code (97 atoms): 818 s on 16 vCPUs (AMD EPYC)."]}